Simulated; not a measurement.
{"formula": "Ba4AlSbO8", "space_group": "Cmmm", "property": "band gap", "method": {"name": "HSE06, without phonons or spin–orbit coupling, but for the values that name the coupling", "program": "dft"}, "notes": ["The change that spin–orbit coupling makes to the gap is from HSE06 made self-consistent with it.", "Coordinates of k are in the reciprocal axes of the conventional cell."], "structure": {"cell": {"a": 5.702, "b": 13.236, "c": 5.696}, "sites": [["Ba", "4i", 0, 0.3521, 0], ["Ba", "4j", 0, 0.1441, 0.5], ["Al", "2a", 0, 0, 0], ["Sb", "2c", 0.5, 0, 0.5], ["O", "4i", 0, 0.1434, 0], ["O", "4j", 0, 0.3487, 0.5], ["O", "8o", 0.2512, 0, 0.2513]], "relaxed_in": "r²SCAN", "starting_structure": "a calculated one, made by putting other elements into a structure from the Materials Project or the Crystallography Open Database and relaxing it with the learned potential PET-OMat"}, "values": {"band_gap_eV": 4.43, "gap_type": "indirect", "valence_top_at": "zone-boundary point k = (0, 1, 0.5)", "conduction_bottom_at": "Γ", "least_direct_gap_eV": 4.49, "least_direct_gap_at": "Γ", "band_gap_with_spin_orbit_eV": 4.43, "least_direct_gap_with_spin_orbit_eV": 4.49}, "ground_state": {"method": "r²SCAN", "program": "dft", "energy_above_hull_meV_per_atom": 0, "band_gap_eV": 3.5, "band_gap_with_spin_orbit_eV": 3.5, "magnetic_order": "none"}, "notes_on_the_results": {"on_the_method": {"known_error": "In our tests on crystals other than halides to which it gave 4 to 6 eV, HSE06 missed 14 measured band gaps by 0.4 eV on average, nearly always too narrow, and 28 edges of absorption by as much, either way."}}, "run_times": {"this_property": ["HSE06 single point with band energies, 2 runs (14 atoms): 15 s (3×3×3 k-mesh, bands at 1 k-point) and 16 s (36 k-points, bands at 4 k-points) on 16 vCPUs (AMD EPYC).", "HSE06+SOC single point with band energies (14 atoms, 3×3×3 k-mesh, bands at 1 k-point): 97 s on 16 vCPUs (AMD EPYC).", "Together these used 34 vCPU-minutes."]}}